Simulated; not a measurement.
{"formula": "Pd6AuSb", "space_group": "P4/mmm", "property": "optical response and colour of a metal", "method": {"name": "r²SCAN", "program": "dft", "known_error": "In our tests on 21 metals, its reflectance near 633 nm missed the measured one by 4 percentage points in the median, but by 19 to 28 in copper, TiN and AuAl₂, and in an earlier test by 38 in VN."}, "notes": ["The spectrum is that of independent particles, without local fields or spin–orbit coupling. The free electrons' damping isn't calculated, but taken as 0.1 eV. The transitions between bands are smeared by 0.1 eV, and their lifetimes, which would smooth peaks and dips, are left out.", "A reflectance is a flat surface's at normal incidence, and the colour is that of its mirror reflection in daylight. They and ε are means over polarisations. The film is free-standing and has that mean ε, and the sunlight is AM1.5G. The sphere is far smaller than the wavelength, and a value for a range is a mean over photon energy.", "The lowest plasmon is taken as the first energy at which ε₁ rises through zero with an ε₂ under 2, or under 5 if that zero is sharp."], "caution": "The crystal's structure or ground state is in some doubt; see the notes after the results.", "values": {"unscreened_plasma_energy_of_free_electrons_eV": 4.68, "least_unscreened_plasma_energy_over_polarisations_eV": 4.63, "polarisation_of_plasmon_and_onset": "none, as they are those of the mean ε", "lowest_plasmon_eV": null, "interband_onset_eV": null, "reflectance_percent": {"450 nm": 57, "550 nm": 57, "633 nm": 63, "650 nm": 64}, "permittivity_at_633_nm": {"ε1": -8.6, "ε2": 19}, "interband_ε2": {"0.5 eV": 76, "0.75 eV": 66, "1 eV": 46, "1.25 eV": 32, "1.5 eV": 26, "2 eV": 18, "3 eV": 12, "5 eV": 5.5}, "plasmonic_quality_−ε1/ε2_at_633_nm": 0.45, "colour_CIELAB": {"L*": 81, "a*": 3, "b*": 1, "C*": 3}, "sunlight_absorbed_by_an_opaque_piece_percent": 35, "daylight_through_a_10_nm_film_percent": 25, "width_of_hyperbolic_range_eV": 0.0, "absorption_of_a_small_sphere_in_water_um2_per_um3": {"400 to 700 nm": 17, "700 to 1350 nm": 4.4}, "mean_interband_ε2_from_800_to_2500_nm": 48}, "structure": {"cell": {"a": 5.624, "c": 4.005}, "sites": [["Pd", "2e", 0, 0.5, 0.5], ["Pd", "4j", 0.252, 0.252, 0], ["Au", "1b", 0, 0, 0.5], ["Sb", "1d", 0.5, 0.5, 0.5]], "relaxed_in": "r²SCAN", "starting_structure": "a guess, made by putting other elements into another crystal's structure, and relaxing or resizing it with learned potentials"}, "ground_state": {"method": "r²SCAN", "program": "dft", "energy_above_hull_meV_per_atom": 11, "magnetic_order": "none"}, "notes_on_the_results": {"notes": ["The free electrons' plasma energy is 4.68 eV (4.7 across c and 4.6 along c). The mean ε₁ first rises through zero at 7.41 eV, but with an ε₂ of 3.1 that is too damped to count as a plasmon. With such a loss a zero counts only if its width is under a fifth of its energy, and this one's width is 3.90 eV. The mean ε has no plasmon up to 24 eV.", "The mean ε₂ of the transitions between bands is already over 1 at 0.3 eV, the lowest energy that is looked at, so no onset is given.", "At 633 nm, depending on the polarisation, it reflects 62% across c and 65% along c, a contrast of 3 points.", "The absorption of a small sphere of it in water has no strong, clear peak between 0.5 and 5 eV, but rises to 85 μm² per μm³ by 5 eV. The sphere's plasmon needs ε₁ near −3.5 and a small ε₂.", "From 7.37 eV to 7.52 eV, ε₁ is negative for one polarisation and positive for another. But to count as hyperbolic it has to be larger in size than ε₂ in both, and no such range is 0.05 eV wide. Within that stretch it comes nearest at 7.44 eV, where ε is 0.12 + 3.1i across c and −0.10 + 3.1i along c.", "The remaining notes are on the crystal's structure and ground state.", "Learned potentials relaxed some other structures of this formula and put them higher, and DFT didn't calculate them, so one may still be lower."]}, "run_times": {"this_property": ["r²SCAN single point with independent-particle optics (8 atoms, 448 k-points, 112-point k-mesh for the optics, 141 bands, k·p interpolation between the k-points): 94 s on 4 vCPUs (AMD EPYC)."]}}